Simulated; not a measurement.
{"formula": "ScNbCoRu", "space_group": "P4mm", "property": "magnetocrystalline anisotropy and orbital moments", "method": {"name": "r²SCAN with spin–orbit coupling, in the projected form, by second variation, summed by tetrahedra", "program": "dft", "known_error": "On 20 ferromagnetic metals in our tests, given their measured structures and orders, it had the measured easy direction for 16 and the anisotropy constant within a factor of two for 10, but another order can reverse its sign. r²SCAN has no unique form for spins that can tilt. On 60 random magnets with small cells, in the DFT code but with smearing, older PAW data and coarser k-meshes, the spin–orbit part in its multicollinear form, which we trust less, differed from the projected form's by a median of 21%, and had the other sign for 6. In the projected form, second variation came within 10% of self-consistent runs for 56 of the 58 of those that had both."}, "notes": ["The anisotropy is for 0 K, and includes the dipolar energy. We haven't tested the orbital moments against measurements.", "The remaining notes are on the crystal's structure and ground state.", "r²SCAN puts the magnetic metals Cr, Fe and Co too low in energy beside many of their compounds, so one that has been made can seem unstable, most of all where that element is among its competing phases.", "r²SCAN can give a metal moments that are too large, or that the real one lacks, and can choose the wrong order."], "structure": {"cell": {"a": 3.138, "c": 6.367}, "sites": [["Sc", "1a", 0, 0, 0], ["Nb", "1a", 0, 0, 0.4918], ["Co", "1b", 0.5, 0.5, 0.2608], ["Ru", "1b", 0.5, 0.5, 0.729]], "relaxed_in": "r²SCAN", "starting_structure": "a calculated one from the Alexandria database"}, "values": {"anisotropy_constant_MJ_per_m3": -0.14, "anisotropy_energy_meV_per_magnetic_atom": -0.054, "easy_plane_at_right_angles_to": "c", "direction_is_clear_of_the_k_point_error": true, "field_that_turns_it_out_of_the_plane_T": 1.6, "spin_magnetisation_T": 0.22, "orbital_moments_μB": {"spins along c": {"Sc": -0.003, "Nb": 0.001, "Co": 0.054, "Ru": -0.002}, "spins along a": {"Sc": -0.006, "Nb": 0.005, "Co": 0.052, "Ru": 0.0}}}, "ground_state": {"method": "r²SCAN", "program": "dft", "energy_above_hull_meV_per_atom": 22, "magnetic_order": "ferromagnetic"}, "notes_on_the_results": {"notes": ["Spin–orbit coupling is added to the collinear state by second variation. In r²SCAN the spin moments within atomic spheres are Sc −0.09, Nb −0.04, Co 1.52, Ru 0.05 μB.", "The spins lie in the plane at right angles to c. Along c they cost 0.054 meV per magnetic atom more, so K = −0.139 MJ/m³, to within about 0.067 from the k-points and how they are summed.", "In meV per magnetic atom, the energy along a less that along c is made of −0.0386 from spin–orbit coupling in second variation with smearing, −0.0048 from removing the smearing and −0.0109 from the dipolar fields between the atoms (without a sample's shape). Half the change in each element's spin–orbit energy is Sc +0.0006, Nb −0.0577, Co +0.0157, Ru +0.0041. That splits what two elements cause together equally between them, and would add up to the first part if second order were exact.", "Orbital moments are means over a site's atoms, projected on orthogonalised (Löwdin) atomic orbitals, in second variation, and positive where parallel to the atom's spin.", "As a magnet it has no easy axis, and so no magnetic hardness.", "The dipolar part is summed over the spin density of the run without spin–orbit coupling. It leaves out each atom's field on itself, taking an atom to be all the points that lie nearest to it.", "In its projected form, r²SCAN sees the spin density only along the direction that is being tested, so a tilt of the spins away from that direction has no exchange field.", "The finest k-mesh has 4,608 points. The directions' energies are summed on it by tetrahedra, which have no smearing but converge more slowly with the k-mesh. The density, the spin and orbital moments and the elements' shares have a Gaussian smearing of 0.1 eV. The PAW data and the cutoff, of 561 eV, are the defaults of the DFT code."]}, "run_times": {"this_property": ["r²SCAN single point (4 atoms, 576 k-points, spin-polarised): 29 s on 4 vCPUs (Intel Xeon).", "NumPy and SciPy, dipolar sum over the spin density: 2 s on 4 vCPUs (Intel Xeon).", "r²SCAN single point with force-theorem magnetic anisotropy, continued from the converged state (4 atoms, 576 k-points, 4,608-point k-mesh for the non-self-consistent bands, spin-polarised): 3.3 min on 4 vCPUs (Intel Xeon).", "Together these used 15 vCPU-minutes."]}}